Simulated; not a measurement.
{"formula": "HfZr2", "space_group": "Cmcm", "property": "plasma frequency and Fermi velocity", "method": {"name": "r²SCAN", "program": "The DFT code and BoltzTraP2 26.3.1", "known_error": "In our tests on 28 metals, its plasma frequencies missed the measured ones by 13% in the median and were mostly too high, most of all in the magnets Fe and FeSn, at 1.7 and 2.6 times the measured."}, "notes": ["BoltzTraP2 interpolated the bands from 651 irreducible k-points. The sums over the Fermi surface are at 300 K, without spin–orbit coupling. The plasma frequency is Drude's, unscreened. All electrons are taken to have one mean free path λ, which isn't calculated. Correlations that make electrons heavier are left out."], "structure": {"cell": {"a": 3.233, "b": 16.798, "c": 5.107}, "sites": [["Hf", "4c", 0, 0.055, 0.25], ["Zr", "4c", 0, 0.3911, 0.25], ["Zr", "4c", 0, 0.7208, 0.25]], "relaxed_in": "r²SCAN", "starting_structure": "a calculated one from the Open Quantum Materials Database"}, "values": {"plasma_frequency_eV": 3.77, "rms_fermi_velocity_1e5_m_per_s": 4.36, "resistivity_times_mean_free_path_1e-16_ohm_m2": 16.0, "lowest_plasma_frequency_eV": 3.14, "highest_plasma_frequency_eV": 4.25, "resistivity_times_mean_free_path_along_best_axis_1e-16_ohm_m2": 11.6, "resistivity_times_mean_free_path_along_worst_axis_1e-16_ohm_m2": 24.7}, "ground_state": {"method": "r²SCAN", "program": "dft", "energy_above_hull_meV_per_atom": 38, "magnetic_order": "none"}, "notes_on_the_results": {"notes": ["The plasma frequency is 4.25 eV along c, 3.84 along a and 3.14 along b, with a root mean square of 3.77. On their own k-mesh, these sums have 0.66 states per eV and atom at the Fermi level.", "The resistivity times λ is 11.6 × 10⁻¹⁶ Ω m² along c, 16.5 along a and 24.7 along b, with a harmonic mean of 16.0.", "The remaining notes are on the crystal's structure and ground state.", "The crystal lies 38 meV per atom above another structure of this formula, one from OQMD in space group P6/mmm."]}, "run_times": {"this_property": ["r²SCAN single point with band energies (6 atoms, 336 k-points, bands at 108 k-points): 15 s on 4 vCPUs (AMD EPYC).", "r²SCAN single point with band energies, 4 runs (6 atoms, 336 k-points): from 8 s (bands at 265 k-points) to 12 s (bands at 651 k-points) on 16 vCPUs (AMD EPYC), summing to 36 s.", "BoltzTraP2, band interpolation and Boltzmann transport, 3 runs (6 atoms): from 5 s (9 bands, 108 irreducible k-points) to 6 s (10 bands, 651 irreducible k-points) on 4 vCPUs (AMD EPYC), summing to 17 s.", "Together these used 12 vCPU-minutes."]}}